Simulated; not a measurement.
{"material": "Ba on AlP(001)", "family": "semiconductors under one contact", "design": {"semiconductor": "AlP", "face": "(001)", "contact": "Ba"}, "name": "Ba on AlP(001)", "semiconductor": "AlP", "semiconductor_face": "(001)", "contact": "Ba", "contact_structure": "bcc", "contact_space_group": "Im-3m", "spin": "none, so any magnetic order is left out", "terminating_element": null, "segregated_element": null, "method": "Periodic cells of alternating semiconductor and contact, each with two interfaces and its own orientation of the contact, which takes the strain. The learned potential PET-MAD chose each cell's endings and arrangement. Our DFT code then relaxed all but the semiconductor's middle in r²SCAN (PAW, 480 eV). A barrier joins r²SCAN's Fermi level to the bulk's HSE06 band edges through the electrostatic potential in that middle, with spin–orbit coupling in the valence edge. It and the interface energy are means of the cell's two interfaces. The interface energy is against the bulk semiconductor and the strained contact, whose strain energy is the learned potential's, at the chemical potentials given, which are in the middle of any range that is left free, and against the pure element for any added atoms. That with no reservoir has each cell at the potentials that favour it least, of those that the two crystals allow. A relaxation has settled once its forces are under 0.12 eV/Å and the next step promises under 0.03 eV, or once they are under 0.35 eV/Å and two steps have gained under 0.03 eV.", "check_against_measurements": {"summary": "The calculated electron barriers were compared with 84 published values, for cleanly laid metals and a few silicides on 16 semiconductors, and their difference between two semiconductors under one contact was 0.42 eV off (root mean square), or 0.38 eV without two partly finished cases. Diamond, SiC, GaN and ZnO were then set aside, as their barriers had been 0.6 to 1.2 eV off in separate checks of changing the contact, and on the other eleven it was 0.30 eV off, against 0.58 eV for predicting none, with barriers that were 0.16 eV too low on average, and nearly 0.4 eV on ZnS, ZnTe and CdTe. The difference between two contacts on one III–V crystal was worse than predicting none, and so was that between two nitrides or other such compounds on Si or Ge. On Ge, counting a later comparison, six of the seven contacts that were calculated under 0.35 eV measure 0.49 to 0.60. The ordered alloys, InAs, GaSb, AlSb, AlP, BP, BAs, BeTe, CdSe, the polar faces of CdS, compound contacts on any of these but Si and Ge, hole barriers, interface energies and the effect of changing the face are unchecked.", "properties": {"electron barrier": {"bar": "missed, with an error in a change of 0.42 eV, against a bar of 0.40 and 1.50 for predicting no change, once two partly finished cases are counted", "least_change_taken_as_resolved": "0.45 eV"}}, "failed": {"a barrier's change between two contacts on one III–V crystal": "an error in a change of 0.22 eV, against a bar of 0.40 and 0.17 for predicting no change", "a barrier's change between two nitrides or other such compounds on Si or Ge": "an error in a change of 0.36 eV, against a bar of 0.40 and 0.26 for predicting no change"}}, "notes": ["every interface is clean and at 0 K; the search lets the outer 3 to 4 Å of each crystal mix, which for a reactive metal can take up most or all of the contact, as that may be only 11 Å thick", "the search is short and can miss the lowest arrangement, and the barriers have no image lowering or band bending", "the k-mesh is shifted to leave out the zone's centre, so states at a band's very edge aren't sampled; a negative barrier means that the Fermi level lies in the band, and its size is rough", "VASP supplied the band edges' small steps from the k-mesh to the true extrema, and the spin–orbit shift"], "caution": "Some of these results are doubtful; see the notes after them.", "electron_barrier_eV": 0.66, "hole_barrier_eV": 1.6, "hse06_band_gap_eV": 2.26, "interface_energy_J_per_m2": -1.1, "interface_energy_with_no_reservoir_J_per_m2": -0.61, "values_are": "means over the cells", "cells_without_a_result": 0, "barrier_standard_error_eV": 0.15, "barrier_standard_error_is": "from the difference between a cell's two interfaces", "chemical_potentials_against_the_elements_eV": {"Al": -0.75, "P": -0.75, "Ba": 0.0}, "cells": [{"contact_face": "(100)", "contact_strains_percent": [-3.4, -3.4], "area_angstrom2": 119.8, "formula": "Al72Ba27P83", "electron_barrier_eV": 0.91, "hole_barrier_eV": 1.35, "interface_energy_J_per_m2": -1.21, "rough_electron_barriers_at_the_semiconductors_upper_and_lower_faces_from_the_field_in_its_middle_eV": [0.8, 1.01], "k_mesh": [2, 2, 1], "largest_force_eV_per_angstrom": 0.088, "relaxation_settled": true, "thickest_mixed_layer_angstrom": 2.5, "contact_atoms": 27, "contact_atoms_over_3.6_angstrom_from_the_semiconductors": 3, "structure_from_the_learned_potential": {"lattice_angstrom": [[7.738, 7.738, 0.0], [-7.738, 7.738, 0.0], [-2.746, 0.912, 39.66]], "species": ["P", "P", "Ba", "Ba", "Ba", "Ba", "Ba", "Ba", "Ba", "Ba", "Ba", "P", "P", "P", "P", "P", "P", "P", "P", "Al", "Al", "Al", "Al", "Al", "Al", "Al", "Al", "P", "P", "P", "P", "P", "P", "P", "P", "Al", "Al", "Al", "Al", "Al", "Al", "Al", "Al", "P", "P", "P", "P", "P", "P", "P", "P", "Al", "Al", "Al", "Al", "Al", "Al", "Al", "Al", "P", "P", "P", "P", "P", "P", "P", "P", "Al", "Al", "Al", "Al", "Al", "Al", "Al", "Al", "P", "P", "P", "P", "P", "P", "P", "P", "Al", "Al", "Al", "Al", "Al", "Al", "Al", "Al", "P", "P", "P", "P", "P", "P", "P", "P", "Al", "Al", "Al", "Al", "Al", "Al", "Al", "Al", "P", "P", "P", "P", "P", "P", "P", "P", "Al", "Al", "Al", "Al", "Al", "Al", "Al", "Al", "P", "P", "P", "P", "P", "P", "P", "P", "Al", "Al", "Al", "Al", "Al", "Al", "Al", "Al", "P", "P", "P", "P", "P", "P", "P", "P", "Al", "Al", "Al", "Al", "Al", "Al", "Al", "Al", "P", "P", "P", "P", "P", "P", "P", "P", "Ba", "Ba", "Ba", "Ba", "Ba", "Ba", "Ba", "Ba", "P", "Ba", "Ba", "Ba", "Ba", "Ba", "Ba", "Ba", "Ba", "Ba", "Ba"], "cartesian_positions_angstrom": [[5.48, 7.381, -17.033], [-2.157, 4.075, -16.93], [2.841, 7.67, -18.588], [-3.8, 5.768, -14.6], [-0.07, 13.632, -14.657], [-0.145, 1.938, -14.778], [4.013, 9.667, -14.762], [-0.057, 5.716, -14.589], [-3.848, 9.667, -14.604], [0.034, 9.67, -14.688], [3.908, 5.856, -14.584], [1.936, 7.76, -13.117], [-5.824, 7.768, -13.137], [1.938, 11.604, -13.15], [-1.922, 7.762, -13.088], [1.917, 3.834, -13.125], [5.813, 7.769, -13.006], [-1.921, 11.6, -13.106], [-1.929, 3.841, -12.991], [0.021, 7.751, -11.651], [-3.892, 7.742, -11.658], [3.848, 7.77, -11.633], [-7.715, 7.764, -11.631], [0.025, 11.608, -11.671], [3.839, 11.581, -11.64], [-3.883, 11.603, -11.658], [0.02, 3.835, -11.618], [0.006, 9.683, -10.279], [3.862, 5.804, -10.291], [0.014, 5.805, -10.285], [-3.872, 9.673, -10.28], [3.85, 9.676, -10.24], [0.014, 13.54, -10.288], [-3.88, 5.803, -10.29], [0.018, 1.928, -10.229], [-1.931, 9.676, -8.911], [5.808, 5.802, -8.923], [-1.933, 5.806, -8.922], [1.937, 5.805, -8.902], [5.802, 9.674, -8.891], [1.921, 9.675, -8.881], [-5.804, 5.804, -8.902], [-5.789, 9.673, -8.878], [-1.935, 11.61, -7.539], [-1.935, 3.878, -7.533], [5.803, 7.73, -7.534], [1.94, 3.875, -7.523], [-1.934, 7.738, -7.542], [1.932, 11.613, -7.522], [1.932, 7.735, -7.524], [-5.799, 7.733, -7.522], [-0.001, -0.001, -6.16], [0.0, 3.871, -6.16], [-3.868, 3.871, -6.159], [-3.862, 7.737, -6.159], [3.874, 3.871, -6.158], [3.87, 7.737, -6.159], [-0.004, 7.737, -6.16], [-0.004, 11.61, -6.159], [0.0, 1.935, -4.788], [0.0, 5.804, -4.788], [-3.869, 5.804, -4.788], [-3.869, 9.673, -4.788], [3.869, 5.804, -4.788], [3.869, 9.673, -4.788], [0.0, 9.673, -4.788], [0.0, 13.542, -4.788], [1.935, 13.542, -3.42], [1.935, 1.935, -3.42], [5.804, 9.673, -3.42], [-1.935, 5.804, -3.42], [-1.935, 9.673, -3.42], [-1.935, 13.542, -3.42], [1.935, 5.804, -3.42], [1.935, 9.673, -3.42], [-5.804, 7.738, -2.052], [1.935, 3.869, -2.052], [-1.935, 3.869, -2.052], [-1.935, 7.738, -2.052], [-1.935, 11.608, -2.052], [5.804, 7.738, -2.052], [1.935, 7.738, -2.052], [1.935, 11.608, -2.052], [-3.869, 3.869, -0.684], [-3.869, 7.738, -0.684], [0.0, 0.0, -0.684], [0.0, 3.869, -0.684], [0.0, 7.738, -0.684], [0.0, 11.608, -0.684], [3.869, 3.869, -0.684], [3.869, 7.738, -0.684], [-3.869, 5.804, 0.684], [-3.869, 9.673, 0.684], [0.0, 1.935, 0.684], [0.0, 5.804, 0.684], [0.0, 9.673, 0.684], [0.0, 13.542, 0.684], [3.869, 5.804, 0.684], [3.869, 9.673, 0.684], [5.804, 9.673, 2.052], [-1.935, 5.804, 2.052], [-5.804, 5.804, 2.052], [1.935, 1.935, 2.052], [1.935, 5.804, 2.052], [1.935, 9.673, 2.052], [-1.935, 9.673, 2.052], [5.804, 5.804, 2.052], [-1.935, 3.869, 3.42], [-1.935, 7.738, 3.42], [-5.804, 7.738, 3.42], [1.935, 3.869, 3.42], [1.935, 7.738, 3.42], [1.935, 11.608, 3.42], [-1.935, 11.608, 3.42], [5.804, 7.738, 3.42], [0.0, 0.0, 4.788], [0.0, 3.869, 4.788], [-3.869, 3.869, 4.788], [-3.869, 7.738, 4.788], [3.869, 3.869, 4.788], [3.869, 7.738, 4.788], [0.0, 7.738, 4.788], [0.0, 11.608, 4.788], [-0.0, 1.936, 6.162], [-0.001, 5.804, 6.165], [-3.866, 5.803, 6.16], [-3.869, 9.674, 6.153], [3.864, 5.804, 6.16], [3.867, 9.673, 6.154], [0.0, 9.672, 6.162], [0.0, 13.542, 6.167], [1.938, 9.66, 7.525], [-1.941, 1.943, 7.521], [-1.94, 9.66, 7.522], [-1.942, 13.541, 7.527], [1.94, 1.946, 7.522], [-5.797, 5.799, 7.53], [-1.936, 5.808, 7.534], [1.933, 5.804, 7.536], [-5.773, 7.75, 8.886], [-1.954, 11.593, 8.888], [1.952, 11.59, 8.897], [5.78, 7.749, 8.888], [-1.933, 7.738, 8.915], [-1.937, 3.872, 8.91], [1.935, 3.872, 8.916], [1.921, 7.735, 8.916], [-7.728, 7.761, 10.197], [-0.007, 11.568, 10.223], [-0.006, 3.887, 10.28], [3.854, 7.744, 10.281], [-0.008, 7.731, 10.303], [-3.866, 11.587, 10.29], [3.877, 11.594, 10.29], [-3.86, 7.753, 10.296], [0.003, 13.54, 11.561], [-0.007, 1.935, 11.708], [3.844, 5.802, 11.735], [-0.014, 5.809, 11.774], [3.87, 9.654, 11.761], [-0.01, 9.661, 11.747], [-3.85, 5.808, 11.739], [-3.872, 9.67, 11.763], [5.897, 7.636, 13.15], [1.921, 3.857, 13.242], [-1.957, 3.834, 13.306], [1.956, 7.745, 13.352], [1.876, 11.68, 13.192], [-5.892, 7.686, 13.282], [-1.877, 11.696, 13.297], [-1.967, 7.766, 13.347], [0.128, 13.342, 15.511], [-0.346, 5.454, 17.569], [6.199, 7.443, 17.238], [-4.371, 10.365, 17.531], [-5.01, 6.019, 17.127], [-0.012, 10.653, 17.128], [-3.915, 7.362, 21.129], [3.693, 10.571, 20.679], [3.311, 5.81, 20.976], [0.342, 2.179, 20.598], [0.192, 13.081, 21.116]]}, "structure_relaxed_in_r2scan": {"lattice_angstrom": [[7.738, 7.738, 0.0], [-7.738, 7.738, 0.0], [-2.753, 0.872, 39.708]], "species": ["P", "P", "Ba", "Ba", "Ba", "Ba", "Ba", "Ba", "Ba", "Ba", "Ba", "P", "P", "P", "P", "P", "P", "P", "P", "Al", "Al", "Al", "Al", "Al", "Al", "Al", "Al", "P", "P", "P", "P", "P", "P", "P", "P", "Al", "Al", "Al", "Al", "Al", "Al", "Al", "Al", "P", "P", "P", "P", "P", "P", "P", "P", "Al", "Al", "Al", "Al", "Al", "Al", "Al", "Al", "P", "P", "P", "P", "P", "P", "P", "P", "Al", "Al", "Al", "Al", "Al", "Al", "Al", "Al", "P", "P", "P", "P", "P", "P", "P", "P", "Al", "Al", "Al", "Al", "Al", "Al", "Al", "Al", "P", "P", "P", "P", "P", "P", "P", "P", "Al", "Al", "Al", "Al", "Al", "Al", "Al", "Al", "P", "P", "P", "P", "P", "P", "P", "P", "Al", "Al", "Al", "Al", "Al", "Al", "Al", "Al", "P", "P", "P", "P", "P", "P", "P", "P", "Al", "Al", "Al", "Al", "Al", "Al", "Al", "Al", "P", "P", "P", "P", "P", "P", "P", "P", "Al", "Al", "Al", "Al", "Al", "Al", "Al", "Al", "P", "P", "P", "P", "P", "P", "P", "P", "Ba", "Ba", "Ba", "Ba", "Ba", "Ba", "Ba", "Ba", "P", "Ba", "Ba", "Ba", "Ba", "Ba", "Ba", "Ba", "Ba", "Ba", "Ba"], "cartesian_positions_angstrom": [[5.53, 7.376, -17.023], [-2.174, 4.179, -16.956], [2.972, 7.362, -18.607], [-3.807, 5.773, -14.576], [-0.068, 13.644, -14.648], [-0.151, 1.946, -14.743], [4.02, 9.681, -14.768], [-0.069, 5.717, -14.598], [-3.871, 9.666, -14.579], [0.031, 9.67, -14.635], [3.913, 5.861, -14.571], [1.939, 7.763, -13.117], [-5.83, 7.768, -13.109], [1.938, 11.6, -13.132], [-1.928, 7.758, -13.067], [1.912, 3.844, -13.111], [5.808, 7.772, -13.0], [-1.929, 11.603, -13.09], [-1.934, 3.836, -12.986], [0.027, 7.748, -11.653], [-3.896, 7.741, -11.651], [3.841, 7.772, -11.635], [-7.72, 7.764, -11.625], [0.023, 11.612, -11.669], [3.835, 11.582, -11.637], [-3.89, 11.608, -11.659], [0.02, 3.841, -11.618], [0.006, 9.683, -10.283], [3.859, 5.809, -10.294], [0.011, 5.807, -10.286], [-3.874, 9.677, -10.284], [3.848, 9.677, -10.242], [0.009, 13.542, -10.288], [-3.882, 5.801, -10.29], [0.014, 1.932, -10.233], [-1.932, 9.676, -8.92], [5.803, 5.802, -8.928], [-1.935, 5.806, -8.928], [1.936, 5.805, -8.908], [5.8, 9.674, -8.896], [1.919, 9.675, -8.888], [-5.806, 5.804, -8.908], [-5.791, 9.674, -8.886], [-1.936, 11.61, -7.543], [-1.936, 3.878, -7.536], [5.802, 7.731, -7.537], [1.939, 3.875, -7.526], [-1.936, 7.739, -7.545], [1.931, 11.613, -7.525], [1.931, 7.735, -7.526], [-5.8, 7.734, -7.527], [-0.001, -0.001, -6.163], [-0.001, 3.871, -6.163], [-3.869, 3.871, -6.162], [-3.864, 7.737, -6.162], [3.874, 3.871, -6.162], [3.87, 7.737, -6.162], [-0.006, 7.737, -6.163], [-0.005, 11.609, -6.162], [0.0, 1.935, -4.788], [0.0, 5.804, -4.788], [-3.869, 5.804, -4.788], [-3.869, 9.673, -4.788], [3.869, 5.804, -4.788], [3.869, 9.673, -4.788], [0.0, 9.673, -4.788], [0.0, 13.542, -4.788], [1.935, 13.542, -3.42], [1.935, 1.935, -3.42], [5.804, 9.673, -3.42], [-1.935, 5.804, -3.42], [-1.935, 9.673, -3.42], [-1.935, 13.542, -3.42], [1.935, 5.804, -3.42], [1.935, 9.673, -3.42], [-5.804, 7.738, -2.052], [1.935, 3.869, -2.052], [-1.935, 3.869, -2.052], [-1.935, 7.738, -2.052], [-1.935, 11.608, -2.052], [5.804, 7.738, -2.052], [1.935, 7.738, -2.052], [1.935, 11.608, -2.052], [-3.869, 3.869, -0.684], [-3.869, 7.738, -0.684], [0.0, 0.0, -0.684], [0.0, 3.869, -0.684], [0.0, 7.738, -0.684], [0.0, 11.608, -0.684], [3.869, 3.869, -0.684], [3.869, 7.738, -0.684], [-3.869, 5.804, 0.684], [-3.869, 9.673, 0.684], [0.0, 1.935, 0.684], [0.0, 5.804, 0.684], [0.0, 9.673, 0.684], [0.0, 13.542, 0.684], [3.869, 5.804, 0.684], [3.869, 9.673, 0.684], [5.804, 9.673, 2.052], [-1.935, 5.804, 2.052], [-5.804, 5.804, 2.052], [1.935, 1.935, 2.052], [1.935, 5.804, 2.052], [1.935, 9.673, 2.052], [-1.935, 9.673, 2.052], [5.804, 5.804, 2.052], [-1.935, 3.869, 3.42], [-1.935, 7.738, 3.42], [-5.804, 7.738, 3.42], [1.935, 3.869, 3.42], [1.935, 7.738, 3.42], [1.935, 11.608, 3.42], [-1.935, 11.608, 3.42], [5.804, 7.738, 3.42], [0.0, 0.0, 4.788], [0.0, 3.869, 4.788], [-3.869, 3.869, 4.788], [-3.869, 7.738, 4.788], [3.869, 3.869, 4.788], [3.869, 7.738, 4.788], [0.0, 7.738, 4.788], [0.0, 11.608, 4.788], [-0.001, 1.935, 6.164], [-0.001, 5.803, 6.166], [-3.866, 5.802, 6.163], [-3.87, 9.673, 6.156], [3.863, 5.803, 6.163], [3.867, 9.672, 6.157], [-0.0, 9.672, 6.163], [-0.0, 13.54, 6.167], [1.937, 9.662, 7.532], [-1.941, 1.941, 7.528], [-1.94, 9.661, 7.528], [-1.941, 13.54, 7.532], [1.939, 1.944, 7.529], [-5.799, 5.798, 7.535], [-1.936, 5.806, 7.54], [1.933, 5.804, 7.542], [-5.78, 7.746, 8.888], [-1.952, 11.594, 8.891], [1.949, 11.591, 8.9], [5.783, 7.745, 8.891], [-1.935, 7.737, 8.915], [-1.936, 3.87, 8.911], [1.933, 3.871, 8.917], [1.922, 7.736, 8.917], [-7.732, 7.757, 10.206], [-0.007, 11.57, 10.226], [-0.006, 3.878, 10.28], [3.858, 7.744, 10.278], [-0.01, 7.735, 10.298], [-3.868, 11.588, 10.285], [3.875, 11.596, 10.286], [-3.865, 7.751, 10.29], [0.003, 13.538, 11.569], [-0.006, 1.928, 11.694], [3.849, 5.802, 11.711], [-0.01, 5.804, 11.748], [3.874, 9.657, 11.737], [-0.006, 9.668, 11.728], [-3.852, 5.806, 11.717], [-3.872, 9.671, 11.738], [5.895, 7.634, 13.169], [1.926, 3.842, 13.228], [-1.951, 3.832, 13.276], [1.956, 7.745, 13.299], [1.882, 11.685, 13.196], [-5.881, 7.675, 13.274], [-1.887, 11.694, 13.286], [-1.967, 7.768, 13.302], [0.122, 13.292, 15.532], [-0.414, 5.502, 17.502], [6.196, 7.455, 17.248], [-4.478, 10.485, 17.507], [-5.043, 6.093, 17.147], [-0.006, 10.623, 17.149], [-3.927, 7.472, 21.15], [3.641, 10.582, 20.744], [3.502, 5.744, 21.007], [0.299, 2.35, 20.599], [0.241, 12.997, 21.057]]}}, {"contact_face": "(310)", "contact_strains_percent": [1.8, -3.4], "area_angstrom2": 119.8, "formula": "Al72Ba25P82", "electron_barrier_eV": 0.59, "hole_barrier_eV": 1.67, "interface_energy_J_per_m2": -1.15, "rough_electron_barriers_at_the_semiconductors_upper_and_lower_faces_from_the_field_in_its_middle_eV": [0.95, 0.23], "k_mesh": [2, 2, 1], "largest_force_eV_per_angstrom": 0.107, "relaxation_settled": true, "thickest_mixed_layer_angstrom": 4.3, "contact_atoms": 25, "contact_atoms_over_3.6_angstrom_from_the_semiconductors": 1, "structure_from_the_learned_potential": {"lattice_angstrom": [[7.738, 7.738, 0.0], [-7.738, 7.738, 0.0], [0.945, 0.346, 36.681]], "species": ["Ba", "P", "Ba", "Ba", "Ba", "Ba", "Ba", "Ba", "Ba", "Ba", "P", "P", "P", "P", "P", "P", "P", "Ba", "Al", "Al", "Al", "Al", "Al", "Al", "Al", "Al", "P", "P", "P", "P", "P", "P", "P", "P", "Al", "Al", "Al", "Al", "Al", "Al", "Al", "Al", "P", "P", "P", "P", "P", "P", "P", "P", "Al", "Al", "Al", "Al", "Al", "Al", "Al", "Al", "P", "P", "P", "P", "P", "P", "P", "P", "Al", "Al", "Al", "Al", "Al", "Al", "Al", "Al", "P", "P", "P", "P", "P", "P", "P", "P", "Al", "Al", "Al", "Al", "Al", "Al", "Al", "Al", "P", "P", "P", "P", "P", "P", "P", "P", "Al", "Al", "Al", "Al", "Al", "Al", "Al", "Al", "P", "P", "P", "P", "P", "P", "P", "P", "Al", "Al", "Al", "Al", "Al", "Al", "Al", "Al", "P", "P", "P", "P", "P", "P", "P", "P", "Al", "Al", "Al", "Al", "Al", "Al", "Al", "Al", "P", "P", "P", "P", "P", "P", "P", "P", "Al", "Al", "Al", "Al", "Al", "Al", "Al", "Al", "P", "P", "P", "P", "P", "P", "P", "P", "Ba", "Ba", "Ba", "Ba", "Ba", "Ba", "Ba", "Ba", "P", "P", "Ba", "Ba", "Ba", "Ba", "Ba", "Ba", "Ba"], "cartesian_positions_angstrom": [[1.367, 3.882, -18.595], [2.053, 7.729, -16.25], [-0.205, 9.744, -15.19], [-0.179, 5.75, -15.086], [4.006, 5.645, -15.06], [4.01, 9.818, -15.028], [-3.931, 5.762, -14.719], [0.071, 13.493, -14.83], [-4.025, 9.699, -14.791], [0.021, 2.003, -14.671], [-1.937, 7.74, -13.252], [5.841, 7.674, -13.254], [-5.81, 7.712, -13.153], [1.908, 11.288, -13.158], [1.91, 4.237, -13.13], [-1.917, 3.907, -13.119], [-1.902, 11.585, -12.996], [1.492, 7.718, -12.14], [-1.769, 9.534, -11.834], [-3.914, 7.61, -11.734], [3.893, 11.53, -11.737], [-7.687, 7.75, -11.712], [3.801, 4.001, -11.688], [-0.028, 4.026, -11.641], [0.131, 11.695, -11.614], [4.82, 7.696, -11.225], [-3.816, 9.662, -10.402], [0.016, 1.98, -10.378], [3.873, 9.632, -10.296], [-3.88, 5.731, -10.325], [0.011, 13.609, -10.28], [-0.046, 9.772, -10.231], [-0.032, 5.896, -10.256], [3.842, 5.834, -10.214], [1.912, 1.921, -8.922], [-1.926, 5.797, -8.921], [-5.785, 5.807, -8.904], [-1.88, 1.963, -8.882], [1.827, 5.79, -8.85], [-1.91, 13.535, -8.846], [1.951, 9.646, -8.836], [-1.956, 9.715, -8.795], [5.818, 7.751, -7.538], [-5.781, 7.739, -7.561], [1.93, 11.609, -7.546], [1.959, 3.839, -7.545], [-1.94, 3.882, -7.534], [-1.96, 7.734, -7.554], [1.91, 7.719, -7.504], [-1.946, 11.635, -7.477], [0.019, 0.004, -6.146], [-0.0, 3.865, -6.15], [-3.865, 3.868, -6.143], [-3.865, 7.742, -6.14], [3.859, 3.87, -6.12], [3.875, 7.744, -6.137], [-0.038, 7.743, -6.136], [0.008, 11.605, -6.128], [0.0, 1.935, -4.788], [0.0, 5.804, -4.788], [-3.869, 5.804, -4.788], [-3.869, 9.673, -4.788], [3.869, 5.804, -4.788], [3.869, 9.673, -4.788], [0.0, 9.673, -4.788], [0.0, 13.542, -4.788], [1.935, 13.542, -3.42], [1.935, 1.935, -3.42], [5.804, 9.673, -3.42], [-1.935, 5.804, -3.42], [-1.935, 9.673, -3.42], [-1.935, 13.542, -3.42], [1.935, 5.804, -3.42], [1.935, 9.673, -3.42], [-5.804, 7.738, -2.052], [1.935, 3.869, -2.052], [-1.935, 3.869, -2.052], [-1.935, 7.738, -2.052], [-1.935, 11.608, -2.052], [5.804, 7.738, -2.052], [1.935, 7.738, -2.052], [1.935, 11.608, -2.052], [-3.869, 3.869, -0.684], [-3.869, 7.738, -0.684], [0.0, 0.0, -0.684], [0.0, 3.869, -0.684], [0.0, 7.738, -0.684], [0.0, 11.608, -0.684], [3.869, 3.869, -0.684], [3.869, 7.738, -0.684], [-3.869, 5.804, 0.684], [-3.869, 9.673, 0.684], [0.0, 1.935, 0.684], [0.0, 5.804, 0.684], [0.0, 9.673, 0.684], [0.0, 13.542, 0.684], [3.869, 5.804, 0.684], [3.869, 9.673, 0.684], [5.804, 9.673, 2.052], [-1.935, 5.804, 2.052], [-5.804, 5.804, 2.052], [1.935, 1.935, 2.052], [1.935, 5.804, 2.052], [1.935, 9.673, 2.052], [-1.935, 9.673, 2.052], [5.804, 5.804, 2.052], [-1.935, 3.869, 3.42], [-1.935, 7.738, 3.42], [-5.804, 7.738, 3.42], [1.935, 3.869, 3.42], [1.935, 7.738, 3.42], [1.935, 11.608, 3.42], [-1.935, 11.608, 3.42], [5.804, 7.738, 3.42], [0.0, 0.0, 4.788], [0.0, 3.869, 4.788], [-3.869, 3.869, 4.788], [-3.869, 7.738, 4.788], [3.869, 3.869, 4.788], [3.869, 7.738, 4.788], [0.0, 7.738, 4.788], [0.0, 11.608, 4.788], [-0.003, 1.932, 6.162], [0.009, 5.806, 6.158], [-3.874, 5.803, 6.143], [-3.865, 9.676, 6.152], [3.874, 5.807, 6.156], [3.865, 9.667, 6.154], [0.005, 9.674, 6.161], [-0.005, 13.543, 6.156], [5.797, 9.646, 7.524], [-1.938, 9.702, 7.522], [-1.937, 5.799, 7.499], [1.945, 9.672, 7.53], [-5.803, 9.685, 7.526], [-1.943, 13.542, 7.529], [-5.803, 5.808, 7.513], [1.946, 5.809, 7.533], [-1.949, 7.747, 8.838], [-1.943, 3.861, 8.85], [1.96, 11.613, 8.879], [5.786, 7.719, 8.925], [-1.953, 11.624, 8.921], [1.941, 7.741, 8.921], [-5.786, 7.742, 8.879], [1.935, 3.879, 8.92], [-3.844, 3.858, 10.256], [-0.054, 7.73, 10.229], [-0.037, 3.877, 10.234], [3.863, 7.758, 10.312], [-3.836, 7.73, 10.251], [0.031, 11.609, 10.231], [-3.884, 11.583, 10.314], [0.024, -0.01, 10.23], [-3.841, 5.797, 11.65], [-0.037, 5.799, 11.66], [3.843, 5.8, 11.844], [3.882, 9.717, 11.748], [0.016, 13.532, 11.682], [-0.027, 9.668, 11.648], [-0.016, 1.935, 11.655], [-3.841, 9.618, 11.74], [1.772, 7.814, 13.135], [5.9, 7.86, 13.157], [-1.948, 4.013, 13.396], [1.794, 3.755, 13.238], [1.996, 11.654, 13.374], [-1.848, 11.506, 13.122], [-5.706, 7.629, 13.229], [-1.93, 7.62, 13.482], [-4.017, 5.837, 15.604], [0.77, 5.794, 15.647], [-4.886, 3.961, 17.864], [3.698, 5.86, 15.29], [2.71, 15.7, 17.608], [1.615, 8.104, 17.628], [6.152, -1.928, 17.542], [-1.433, 11.042, 17.673], [5.889, 8.251, 18.133]]}, "structure_relaxed_in_r2scan": {"lattice_angstrom": [[7.738, 7.738, 0.0], [-7.738, 7.738, 0.0], [1.596, 1.357, 36.664]], "species": ["Ba", "P", "Ba", "Ba", "Ba", "Ba", "Ba", "Ba", "Ba", "Ba", "P", "P", "P", "P", "P", "P", "P", "Ba", "Al", "Al", "Al", "Al", "Al", "Al", "Al", "Al", "P", "P", "P", "P", "P", "P", "P", "P", "Al", "Al", "Al", "Al", "Al", "Al", "Al", "Al", "P", "P", "P", "P", "P", "P", "P", "P", "Al", "Al", "Al", "Al", "Al", "Al", "Al", "Al", "P", "P", "P", "P", "P", "P", "P", "P", "Al", "Al", "Al", "Al", "Al", "Al", "Al", "Al", "P", "P", "P", "P", "P", "P", "P", "P", "Al", "Al", "Al", "Al", "Al", "Al", "Al", "Al", "P", "P", "P", "P", "P", "P", "P", "P", "Al", "Al", "Al", "Al", "Al", "Al", "Al", "Al", "P", "P", "P", "P", "P", "P", "P", "P", "Al", "Al", "Al", "Al", "Al", "Al", "Al", "Al", "P", "P", "P", "P", "P", "P", "P", "P", "Al", "Al", "Al", "Al", "Al", "Al", "Al", "Al", "P", "P", "P", "P", "P", "P", "P", "P", "Al", "Al", "Al", "Al", "Al", "Al", "Al", "Al", "P", "P", "P", "P", "P", "P", "P", "P", "Ba", "Ba", "Ba", "Ba", "Ba", "Ba", "Ba", "Ba", "P", "P", "Ba", "Ba", "Ba", "Ba", "Ba", "Ba", "Ba"], "cartesian_positions_angstrom": [[-0.612, 2.021, -18.995], [1.976, 7.699, -16.363], [-0.165, 9.757, -15.292], [-0.163, 5.699, -14.989], [4.001, 5.754, -14.822], [4.049, 9.758, -15.105], [-3.902, 5.801, -14.845], [0.03, 13.492, -14.702], [-3.996, 9.767, -14.77], [0.028, 1.964, -14.612], [-1.943, 7.745, -13.256], [5.831, 7.707, -13.216], [-5.782, 7.713, -13.138], [1.915, 11.221, -13.158], [1.912, 4.227, -13.084], [-1.948, 3.894, -13.114], [-1.89, 11.553, -12.933], [1.606, 7.766, -12.051], [-1.734, 9.492, -11.824], [-3.889, 7.593, -11.759], [3.866, 11.526, -11.751], [-7.753, 7.764, -11.694], [3.786, 3.978, -11.639], [-0.047, 4.026, -11.637], [0.176, 11.675, -11.596], [4.944, 7.727, -11.082], [-3.814, 9.645, -10.38], [0.037, 1.994, -10.369], [3.843, 9.664, -10.279], [-3.862, 5.728, -10.328], [0.044, 13.604, -10.287], [-0.041, 9.77, -10.204], [-0.028, 5.9, -10.26], [3.834, 5.82, -10.208], [1.908, 1.927, -8.933], [-1.921, 5.795, -8.935], [-5.765, 5.802, -8.929], [-1.892, 1.928, -8.942], [1.836, 5.764, -8.866], [-1.905, 13.572, -8.907], [1.963, 9.663, -8.83], [-1.954, 9.711, -8.802], [5.82, 7.756, -7.534], [-5.788, 7.738, -7.557], [1.94, 11.62, -7.53], [1.956, 3.83, -7.528], [-1.932, 3.866, -7.549], [-1.956, 7.728, -7.538], [1.926, 7.716, -7.511], [-1.94, 11.651, -7.5], [0.011, 0.003, -6.16], [-0.005, 3.863, -6.165], [-3.85, 3.866, -6.158], [-3.873, 7.742, -6.152], [3.868, 3.871, -6.136], [3.884, 7.74, -6.154], [-0.019, 7.74, -6.151], [0.007, 11.607, -6.145], [0.0, 1.935, -4.788], [0.0, 5.804, -4.788], [-3.869, 5.804, -4.788], [-3.869, 9.673, -4.788], [3.869, 5.804, -4.788], [3.869, 9.673, -4.788], [0.0, 9.673, -4.788], [0.0, 13.542, -4.788], [1.935, 13.542, -3.42], [1.935, 1.935, -3.42], [5.804, 9.673, -3.42], [-1.935, 5.804, -3.42], [-1.935, 9.673, -3.42], [-1.935, 13.542, -3.42], [1.935, 5.804, -3.42], [1.935, 9.673, -3.42], [-5.804, 7.738, -2.052], [1.935, 3.869, -2.052], [-1.935, 3.869, -2.052], [-1.935, 7.738, -2.052], [-1.935, 11.608, -2.052], [5.804, 7.738, -2.052], [1.935, 7.738, -2.052], [1.935, 11.608, -2.052], [-3.869, 3.869, -0.684], [-3.869, 7.738, -0.684], [0.0, 0.0, -0.684], [0.0, 3.869, -0.684], [0.0, 7.738, -0.684], [0.0, 11.608, -0.684], [3.869, 3.869, -0.684], [3.869, 7.738, -0.684], [-3.869, 5.804, 0.684], [-3.869, 9.673, 0.684], [0.0, 1.935, 0.684], [0.0, 5.804, 0.684], [0.0, 9.673, 0.684], [0.0, 13.542, 0.684], [3.869, 5.804, 0.684], [3.869, 9.673, 0.684], [5.804, 9.673, 2.052], [-1.935, 5.804, 2.052], [-5.804, 5.804, 2.052], [1.935, 1.935, 2.052], [1.935, 5.804, 2.052], [1.935, 9.673, 2.052], [-1.935, 9.673, 2.052], [5.804, 5.804, 2.052], [-1.935, 3.869, 3.42], [-1.935, 7.738, 3.42], [-5.804, 7.738, 3.42], [1.935, 3.869, 3.42], [1.935, 7.738, 3.42], [1.935, 11.608, 3.42], [-1.935, 11.608, 3.42], [5.804, 7.738, 3.42], [0.0, 0.0, 4.788], [0.0, 3.869, 4.788], [-3.869, 3.869, 4.788], [-3.869, 7.738, 4.788], [3.869, 3.869, 4.788], [3.869, 7.738, 4.788], [0.0, 7.738, 4.788], [0.0, 11.608, 4.788], [-0.001, 1.935, 6.159], [0.009, 5.804, 6.158], [-3.876, 5.805, 6.145], [-3.874, 9.679, 6.152], [3.867, 5.804, 6.154], [3.865, 9.67, 6.149], [0.001, 9.676, 6.159], [-0.01, 13.543, 6.16], [5.794, 9.656, 7.527], [-1.942, 9.696, 7.526], [-1.94, 5.804, 7.511], [1.939, 9.668, 7.537], [-5.803, 9.686, 7.537], [-1.948, 13.551, 7.54], [-5.806, 5.805, 7.526], [1.944, 5.81, 7.545], [-1.947, 7.749, 8.853], [-1.959, 3.861, 8.859], [1.949, 11.608, 8.887], [5.78, 7.735, 8.922], [-1.947, 11.626, 8.918], [1.959, 7.74, 8.92], [-5.81, 7.744, 8.881], [1.937, 3.881, 8.922], [-3.859, 3.859, 10.275], [-0.023, 7.739, 10.218], [-0.049, 3.875, 10.233], [3.869, 7.768, 10.349], [-3.866, 7.741, 10.236], [0.022, 11.63, 10.248], [-3.873, 11.617, 10.312], [0.001, 0.0, 10.257], [-3.861, 5.807, 11.634], [-0.032, 5.816, 11.626], [3.868, 5.821, 11.847], [3.875, 9.718, 11.767], [-0.005, 13.558, 11.695], [-0.01, 9.67, 11.643], [-0.035, 1.939, 11.665], [-3.868, 9.646, 11.697], [1.785, 7.806, 13.242], [5.885, 7.863, 13.256], [-1.926, 4.039, 13.432], [1.8, 3.815, 13.143], [1.944, 11.688, 13.325], [-1.853, 11.502, 13.148], [-5.729, 7.676, 13.291], [-1.967, 7.648, 13.293], [-4.031, 5.645, 15.516], [0.632, 5.735, 15.696], [-4.149, 3.218, 17.439], [3.693, 5.691, 15.671], [1.741, 14.555, 17.531], [1.595, 7.748, 18.097], [5.865, -0.999, 17.33], [-1.478, 11.073, 17.806], [5.728, 7.719, 18.373]]}}, {"contact_face": "(110)", "contact_strains_percent": [5.8, -6.5], "area_angstrom2": 89.8, "formula": "Al48Ba28P54", "electron_barrier_eV": 0.49, "hole_barrier_eV": 1.77, "interface_energy_J_per_m2": -0.93, "rough_electron_barriers_at_the_semiconductors_upper_and_lower_faces_from_the_field_in_its_middle_eV": [0.76, 0.22], "k_mesh": [4, 4, 1], "largest_force_eV_per_angstrom": 0.135, "relaxation_settled": true, "thickest_mixed_layer_angstrom": 3.9, "contact_atoms": 28, "contact_atoms_over_3.6_angstrom_from_the_semiconductors": 13, "structure_from_the_learned_potential": {"lattice_angstrom": [[3.869, 7.738, 0.0], [-7.738, 7.738, 0.0], [-0.026, 5.394, 40.421]], "species": ["P", "Ba", "Ba", "Ba", "Ba", "Ba", "Ba", "P", "P", "P", "P", "P", "Ba", "Al", "Al", "Al", "Al", "Al", "Al", "P", "P", "P", "P", "P", "P", "Al", "Al", "Al", "Al", "Al", "Al", "P", "P", "P", "P", "P", "P", "Al", "Al", "Al", "Al", "Al", "Al", "P", "P", "P", "P", "P", "P", "Al", "Al", "Al", "Al", "Al", "Al", "P", "P", "P", "P", "P", "P", "Al", "Al", "Al", "Al", "Al", "Al", "P", "P", "P", "P", "P", "P", "Al", "Al", "Al", "Al", "Al", "Al", "P", "P", "P", "P", "P", "P", "Al", "Al", "Al", "Al", "Al", "Al", "P", "P", "P", "P", "P", "P", "Al", "Al", "Al", "Al", "Al", "Al", "P", "P", "P", "P", "P", "P", "Ba", "Ba", "Ba", "Ba", "Ba", "Ba", "Ba", "Ba", "Ba", "Ba", "Ba", "Ba", "Ba", "Ba", "Ba", "Ba", "Ba", "Ba", "Ba", "Ba", "Ba"], "cartesian_positions_angstrom": [[-0.004, 5.807, -13.446], [-2.147, 7.808, -12.328], [-5.598, 11.552, -12.32], [-2.119, 3.735, -12.285], [2.117, 7.878, -12.277], [-5.803, 7.79, -12.024], [-1.929, 11.565, -12.025], [0.018, 2.31, -10.4], [-0.018, 9.307, -10.401], [-3.87, 9.683, -10.372], [-3.898, 13.61, -10.484], [-3.825, 5.749, -10.484], [-0.018, 5.81, -9.509], [-5.797, 5.806, -9.018], [-1.935, 1.937, -9.025], [-5.781, 9.763, -8.98], [-1.959, 9.588, -8.979], [-4.654, 13.568, -8.293], [-3.099, 5.778, -8.278], [-1.923, 11.575, -7.613], [-5.814, 7.774, -7.615], [1.941, 7.771, -7.562], [-1.941, 3.84, -7.559], [-5.805, 11.641, -7.522], [-1.936, 7.71, -7.519], [0.029, 0.015, -6.142], [-0.011, 3.881, -6.117], [0.008, 7.728, -6.118], [-0.028, 11.593, -6.141], [-3.908, 7.754, -6.139], [-3.833, 11.595, -6.14], [0.0, 1.935, -4.788], [0.0, 5.804, -4.788], [0.0, 9.673, -4.788], [-3.869, 5.804, -4.788], [-3.869, 9.673, -4.788], [-3.869, 13.542, -4.788], [-5.804, 5.804, -3.42], [-5.804, 9.673, -3.42], [1.935, 5.804, -3.42], [1.935, 9.673, -3.42], [-1.935, 5.804, -3.42], [-1.935, 9.673, -3.42], [-5.804, 7.738, -2.052], [-5.804, 11.608, -2.052], [1.935, 7.738, -2.052], [-1.935, 3.869, -2.052], [-1.935, 7.738, -2.052], [-1.935, 11.608, -2.052], [0.0, 11.608, -0.684], [-3.869, 7.738, -0.684], [-3.869, 11.608, -0.684], [0.0, 0.0, -0.684], [0.0, 3.869, -0.684], [0.0, 7.738, -0.684], [-3.869, 5.804, 0.684], [-3.869, 9.673, 0.684], [-3.869, 13.542, 0.684], [0.0, 1.935, 0.684], [0.0, 5.804, 0.684], [0.0, 9.673, 0.684], [1.935, 9.673, 2.052], [-1.935, 5.804, 2.052], [-1.935, 9.673, 2.052], [-1.935, 13.542, 2.052], [-5.804, 9.673, 2.052], [1.935, 5.804, 2.052], [-1.935, 3.869, 3.42], [-1.935, 7.738, 3.42], [-1.935, 11.608, 3.42], [-5.804, 7.738, 3.42], [-5.804, 11.608, 3.42], [1.935, 7.738, 3.42], [0.0, 0.0, 4.788], [0.0, 3.869, 4.788], [0.0, 7.738, 4.788], [-3.869, 3.869, 4.788], [-3.869, 7.738, 4.788], [-3.869, 11.608, 4.788], [-0.0, 1.934, 6.164], [0.001, 5.802, 6.162], [0.001, 9.672, 6.159], [-3.87, 5.804, 6.158], [-3.87, 9.674, 6.159], [-3.87, 13.543, 6.162], [-1.934, 9.672, 7.523], [-5.802, 5.807, 7.526], [1.932, 9.67, 7.53], [-5.802, 9.675, 7.53], [-1.937, 5.8, 7.525], [1.935, 5.803, 7.533], [-1.931, 11.608, 8.896], [-1.94, 7.736, 8.897], [-5.796, 7.74, 8.905], [-1.944, 3.867, 8.905], [-5.8, 11.607, 8.911], [1.931, 7.738, 8.911], [-0.007, 3.863, 10.263], [-7.73, 7.738, 10.264], [-3.853, 11.604, 10.269], [-0.008, 11.604, 10.278], [-0.015, 7.736, 10.268], [-3.861, 7.736, 10.278], [-0.003, 1.93, 11.724], [-3.853, 13.543, 11.72], [-0.022, 5.796, 11.718], [-3.874, 5.8, 11.739], [-3.853, 9.674, 11.733], [-0.024, 9.665, 11.733], [1.941, 3.89, 13.215], [1.922, 7.712, 13.219], [-1.955, 3.833, 13.26], [-5.788, 7.77, 13.265], [-1.934, 11.622, 13.314], [-1.94, 7.714, 13.311], [-3.942, 10.275, 17.343], [-3.881, 5.795, 17.372], [0.029, 9.031, 17.356], [-0.0, 4.408, 17.378], [-3.916, 14.897, 17.39], [-5.837, 8.888, 20.868], [-1.957, 11.983, 20.873], [-1.952, 7.359, 20.979], [-1.967, 2.699, 20.907], [1.889, 5.757, 20.893], [-3.893, 15.075, 24.294], [-3.883, 10.549, 24.415], [-3.916, 5.748, 24.596], [-0.01, 8.915, 24.612], [-0.042, 4.122, 24.425]]}, "structure_relaxed_in_r2scan": {"lattice_angstrom": [[3.869, 7.738, 0.0], [-7.738, 7.738, 0.0], [-0.052, 5.422, 40.648]], "species": ["P", "Ba", "Ba", "Ba", "Ba", "Ba", "Ba", "P", "P", "P", "P", "P", "Ba", "Al", "Al", "Al", "Al", "Al", "Al", "P", "P", "P", "P", "P", "P", "Al", "Al", "Al", "Al", "Al", "Al", "P", "P", "P", "P", "P", "P", "Al", "Al", "Al", "Al", "Al", "Al", "P", "P", "P", "P", "P", "P", "Al", "Al", "Al", "Al", "Al", "Al", "P", "P", "P", "P", "P", "P", "Al", "Al", "Al", "Al", "Al", "Al", "P", "P", "P", "P", "P", "P", "Al", "Al", "Al", "Al", "Al", "Al", "P", "P", "P", "P", "P", "P", "Al", "Al", "Al", "Al", "Al", "Al", "P", "P", "P", "P", "P", "P", "Al", "Al", "Al", "Al", "Al", "Al", "P", "P", "P", "P", "P", "P", "Ba", "Ba", "Ba", "Ba", "Ba", "Ba", "Ba", "Ba", "Ba", "Ba", "Ba", "Ba", "Ba", "Ba", "Ba", "Ba", "Ba", "Ba", "Ba", "Ba", "Ba"], "cartesian_positions_angstrom": [[0.004, 5.806, -13.43], [-2.139, 7.836, -12.366], [-5.595, 11.522, -12.345], [-2.112, 3.744, -12.295], [2.115, 7.865, -12.288], [-5.822, 7.774, -11.915], [-1.912, 11.58, -11.91], [0.011, 2.348, -10.397], [-0.011, 9.267, -10.398], [-3.869, 9.675, -10.361], [-3.928, 13.593, -10.505], [-3.789, 5.761, -10.522], [-0.012, 5.809, -9.494], [-5.78, 5.808, -8.957], [-1.935, 1.938, -9.022], [-5.79, 9.784, -8.973], [-1.95, 9.564, -8.972], [-4.641, 13.562, -8.302], [-3.109, 5.788, -8.297], [-1.934, 11.551, -7.612], [-5.818, 7.8, -7.611], [1.95, 7.767, -7.568], [-1.95, 3.843, -7.568], [-5.806, 11.648, -7.524], [-1.934, 7.703, -7.522], [0.026, 0.011, -6.166], [-0.019, 3.869, -6.133], [0.013, 7.74, -6.132], [-0.031, 11.601, -6.171], [-3.906, 7.747, -6.168], [-3.839, 11.597, -6.164], [0.0, 1.935, -4.788], [0.0, 5.804, -4.788], [0.0, 9.673, -4.788], [-3.869, 5.804, -4.788], [-3.869, 9.673, -4.788], [-3.869, 13.542, -4.788], [-5.804, 5.804, -3.42], [-5.804, 9.673, -3.42], [1.935, 5.804, -3.42], [1.935, 9.673, -3.42], [-1.935, 5.804, -3.42], [-1.935, 9.673, -3.42], [-5.804, 7.738, -2.052], [-5.804, 11.608, -2.052], [1.935, 7.738, -2.052], [-1.935, 3.869, -2.052], [-1.935, 7.738, -2.052], [-1.935, 11.608, -2.052], [0.0, 11.608, -0.684], [-3.869, 7.738, -0.684], [-3.869, 11.608, -0.684], [0.0, 0.0, -0.684], [0.0, 3.869, -0.684], [0.0, 7.738, -0.684], [-3.869, 5.804, 0.684], [-3.869, 9.673, 0.684], [-3.869, 13.542, 0.684], [0.0, 1.935, 0.684], [0.0, 5.804, 0.684], [0.0, 9.673, 0.684], [1.935, 9.673, 2.052], [-1.935, 5.804, 2.052], [-1.935, 9.673, 2.052], [-1.935, 13.542, 2.052], [-5.804, 9.673, 2.052], [1.935, 5.804, 2.052], [-1.935, 3.869, 3.42], [-1.935, 7.738, 3.42], [-1.935, 11.608, 3.42], [-5.804, 7.738, 3.42], [-5.804, 11.608, 3.42], [1.935, 7.738, 3.42], [0.0, 0.0, 4.788], [0.0, 3.869, 4.788], [0.0, 7.738, 4.788], [-3.869, 3.869, 4.788], [-3.869, 7.738, 4.788], [-3.869, 11.608, 4.788], [-0.001, 1.934, 6.161], [0.0, 5.803, 6.16], [0.0, 9.672, 6.159], [-3.87, 5.803, 6.158], [-3.869, 9.673, 6.159], [-3.869, 13.542, 6.16], [-1.934, 9.67, 7.534], [-5.803, 5.802, 7.534], [1.933, 9.671, 7.536], [-5.803, 9.671, 7.534], [-1.937, 5.801, 7.534], [1.935, 5.801, 7.535], [-1.931, 11.605, 8.902], [-1.939, 7.736, 8.904], [-5.797, 7.736, 8.904], [-1.943, 3.868, 8.905], [-5.8, 11.605, 8.905], [1.932, 7.736, 8.905], [-0.004, 3.861, 10.261], [-7.735, 7.736, 10.263], [-3.862, 11.605, 10.272], [-0.005, 11.602, 10.281], [-0.007, 7.733, 10.27], [-3.868, 7.737, 10.281], [-0.001, 1.929, 11.697], [-3.857, 13.544, 11.702], [-0.012, 5.792, 11.697], [-3.872, 5.8, 11.722], [-3.859, 9.676, 11.717], [-0.012, 9.664, 11.717], [1.933, 3.887, 13.233], [1.931, 7.711, 13.234], [-1.936, 3.833, 13.256], [-5.804, 7.771, 13.264], [-1.937, 11.621, 13.288], [-1.935, 7.713, 13.279], [-3.929, 10.349, 17.365], [-3.847, 5.805, 17.357], [-0.024, 8.926, 17.362], [-0.02, 4.278, 17.358], [-3.927, 15.01, 17.426], [-5.829, 8.933, 20.832], [-1.929, 12.005, 20.917], [-1.949, 7.336, 21.011], [-1.97, 2.641, 21.003], [1.911, 5.668, 20.903], [-3.891, 15.074, 24.323], [-3.909, 10.39, 24.554], [-3.942, 5.652, 24.755], [0.011, 9.041, 24.786], [-0.002, 4.274, 24.502]]}}], "notes_on_the_results": {"notes": ["in cells 1, 2 and 3 the two interfaces together are rich in the semiconductor's anions, as the search could choose among a face's endings and add atoms; a real contact with fewer to draw on could have another barrier", "in all of its cells the two crystals have mixed, so the interface isn't abrupt: the barrier there is that of the mixed layer found, and not of the contact's own crystal and face, and the interface energy includes the heat of that reaction, as far as this thin cell and short search let it go", "the search could add or remove atoms at the chemical potentials given, as if from a reservoir, and the interface energy includes what that gained; had the two crystals been their only source, with pure elements left over, the same cells would give −0.61 J/m², or less if those elements reacted in turn", "in cells 1 and 2 the thin contact has sheared, changed its structure or lost its order, as most atoms in its middle have left its crystal's sites, and the interface energy includes what that gained"]}, "run_times": ["structure search with the learned potential PET-MAD, 3 runs (130 to 182 atoms): 405 to 634 s each on 16 vCPUs (AMD EPYC).", "r²SCAN relaxation in our DFT code, 3 runs (130 to 182 atoms): 430 to 918 s each on 16 vCPUs (Intel Xeon).", "r²SCAN single point in our DFT code (182 atoms): 303 s on 16 vCPUs (AMD EPYC).", "r²SCAN single point in our DFT code, 2 runs (130 to 179 atoms): 112 to 155 s each on 16 vCPUs (Intel Xeon)."]}